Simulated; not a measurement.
{"formula": "Mg2HgSe3", "space_group": "Cc", "property": "point defect", "of": {"defect": "Hg on Se's site", "site_is_one_of": [["Se", "4a", 0.3707, 0.0876, 0.116], ["Se", "4a", 0.3745, 0.2571, 0.6309], ["Se", "4a", 0.3896, 0.4161, 0.1309]]}, "method": {"name": "r²SCAN+rVV10 supercell at one k-point, searched from several starting structures in PBEsol, corrected for its size, and set against HSE06's band edges", "program": "VASP 6.6.1, with our DFT code for the band edges and the permittivity, and pydefect 0.10.1 for the correction"}, "notes": ["Charges from +2 to −4 were calculated, in a supercell of 48 atoms whose images lie 11.2 Å apart. There, at one mean-value k-point, away from Γ, VASP relaxed 20 defect structures with PBEsol, and then, with r²SCAN+rVV10, the best at each charge that the defect held. A relaxation stops, often at its first step in the second functional, once it is predicted to gain under 4 meV more in the first or 8 meV in the second, and that gain is counted. One that runs out of steps may have up to 50 meV left. The size correction (after Kumagai and Oba) uses a static permittivity of 9.6 to 10.8 by axis.", "Only the nearest neighbours are listed, so longer bonds may be left out.", "The remaining notes are on the crystal's structure and ground state.", "The gap in r²SCAN+rVV10 is typically 20 to 30% too narrow, by our tests."], "caution": "Some of these results are doubtful; see the notes after them.", "structure": {"cell": {"a": 7.337, "b": 12.709, "c": 7.361, "beta": 109.6}, "sites": [["Mg", "4a", 0, 0.0821, 0], ["Mg", "4a", 0.0043, 0.2491, 0.5003], ["Hg", "4a", 0.0036, 0.4137, -0.0001], ["Se", "4a", 0.3707, 0.0876, 0.116], ["Se", "4a", 0.3745, 0.2571, 0.6309], ["Se", "4a", 0.3896, 0.4161, 0.1309]], "relaxed_in": "r²SCAN+rVV10", "starting_structure": "a calculated one from the Alexandria database"}, "values": {"stable_charges": null, "transition_levels": null, "formation_energy_with_fermi_level_at_valence_band_top_eV": null, "formation_energy_with_fermi_level_in_mid_gap_eV": null}, "ground_state": {"method": "r²SCAN+rVV10", "program": "our DFT code", "energy_above_hull_meV_per_atom": 33, "magnetic_order": "none"}, "notes_on_the_results": {"notes": ["The band edges are HSE06's, by our DFT code, 2.2 eV apart. Aligned by the mean electrostatic potential, HSE06's valence-band top lies 0.30 eV below r²SCAN+rVV10's, and its conduction-band bottom 0.18 eV above r²SCAN+rVV10's, whose gap is 1.72 eV with the supercell's settings. These values leave out spin–orbit coupling, which narrows the ground state's gap by 0.10 eV. Unless it is said below, a deep level stays put while those edges move, so its depth changes by that edge's shift.", "The defect's levels aren't settled, since at a charge of −4 the whole cell rearranged. Started from the same rearrangement, the perfect supercell gains nothing that matters in PBEsol, so the rearrangement is the defect's own, and reaches too far for this cell.", "The study goes on without counting those runs of the defect, so none of the numbers below is settled. That leaves no calculated state at a charge of −4, though one there may be stable. It may lie far lower, so any formation energy below may be far too high, and any charge beyond those that were calculated is a guess. As the Fermi level rises through the gap, the defect's charge goes from +2 to +1, then 0. (+2/+1) lies 1.42 eV above the valence-band top and 0.78 eV below the conduction-band bottom: its electron traps itself on a pair of Hg that were 3.19 Å apart. That comes from the closed shell's own orbital, counted from the band edge, which avoids the self-interaction that spreads such a carrier. This level moves with that edge, so HSE06's shift is no part of its depth. In our tests an electron that spreads this far over its neighbours came out up to 1 eV deeper than in HSE06, where that charge often wasn't stable. (+1/0) lies 1.42 eV above the valence-band top and 0.78 eV below the conduction-band bottom.", "At a charge of 0, it has 3 Mg at 2.73 to 2.90 Å, 3 Se at 3.08 to 3.16 Å and 1 Hg at 3.24 Å, where Se had 3 Mg at 2.56 Å and 1 Hg at 2.67 Å, and lies 1.7 Å off the site, and one Hg atom has moved 1.3 Å towards the defect's site. At a charge of +2, it has 3 Mg at 3.14 to 3.18 Å and 1 Hg at 3.19 Å, where Se had 3 Mg at 2.56 Å and 1 Hg at 2.67 Å. At a charge of +1 the defect has the trapped electron. It is shared by two Hg, which close from 3.19 to 2.79 Å and hold 32% and 18% of its orbital.", "Formation energy, not settled: 2.21 eV with the Fermi level in mid-gap (0.01 eV at the valence-band top and 2.85 eV at the conduction-band bottom), under the conditions of growth that favour the defect most, with chemical potentials, counted from the elements at 0 K, of 0.00 eV for Hg and −0.51 eV for Se, in equilibrium with elemental Hg and solid HgSe from the Materials Project. Under the conditions that favour it least, it costs 0.88 eV more. These energies put the crystal 33 meV per atom above its competing phases of other formulas, so it is taken as level with them, which narrows the chemical potentials' range or fixes them.", "At a charge of +1 the defect can capture a hole from the valence-band top, which frees 1.42 eV. Its luminescence isn't settled, since its levels aren't, so these numbers are only for information. The atoms then move, by 10.2 amu^½ Å in mass-weighted distance, and give 0.69 eV to phonons, so the emission peaks at 0.73 eV. Of that relaxation, 0.15 eV is the correction for the cell's size, mostly for the ions' polarisation beyond it. The motion and its forces are only those within the cell. By the forces that set off that motion, the phonons' mean energy is 17 meV, and so the Huang–Rhys factor is 42. That makes the band 0.25 eV wide at half its height in the cold, and 0.45 eV at 300 K. The two states' parabolas cross 0.19 eV up, which is the classical barrier to capture without light. Any error in HSE06's gap passes into these energies.", "At a charge of −4 at least one starting structure didn't settle, or rearranged the whole cell, and is left out. It didn't settle on every site, so a lower one may have been missed.", "These further numbers aren't settled. A state at a charge of −4 isn't counted, since the whole cell rearranged. If it is counted, then by r²SCAN+rVV10's own states, at +2, +1, 0 and −4, without the trapped one, the uncounted state at a charge of −4 misses being stable by 3.19 eV."], "on_the_method": {"known_error": "This sort of defect wasn't checked systematically, but donors' levels deeper than 0.1 eV were 0.4 eV from measured ones on average, and anion vacancies' 0.6 eV; formation energies were 0.5 eV off for Schottky and Frenkel pairs, nearly all in halides, and a like calculation of neutral oxygen vacancies was 0.8 eV off."}}, "run_times": {"this_property": ["Our DFT code, r²SCAN single point, 2 runs (12 atoms): 9 s (3×3×3 k-mesh) and 46 s (5×5×5 k-mesh) on 4 vCPUs.", "Our DFT code, r²SCAN single point with band energies, 2 runs (12 atoms, 3×3×3 k-mesh): 12 s (bands at 13 k-points) and 52 s (bands at 78 k-points) on 4 vCPUs.", "Our DFT code, HSE06 single point with band energies (12 atoms, 3×3×3 k-mesh, bands at 2 k-points): 83 s on 16 vCPUs (AMD EPYC).", "Our DFT code, r²SCAN single point with band energies (12 atoms, 4×4×4 k-mesh, bands at 4 k-points): 14 s on 4 vCPUs (AMD EPYC 9R45).", "Our DFT code, r²SCAN DFPT Γ-point phonons, permittivity and Born charges with their ground state (12 atoms, 60 k-points, further k-points of its own for the field's response): 4.9 min on 4 vCPUs (AMD EPYC 9R45).", "pydefect, finite-size charge corrections, 24 runs: 2 to 3 s each on 4 vCPUs, summing to 53 s.", "Its runs, timed or not, include those on the perfect crystal, and any on an element, but not those behind its hull of competing phases."]}}